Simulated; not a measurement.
{"formula": "ScMgPt4Ga2", "space_group": "P4/mmm", "property": "optical response and colour of a metal", "method": {"name": "r²SCAN", "program": "dft", "known_error": "In our tests on 21 metals, its reflectance near 633 nm missed the measured one by 4 percentage points in the median, but by 19 to 28 in copper, TiN and AuAl₂, and in an earlier test by 38 in VN."}, "notes": ["The spectrum is that of independent particles, without local fields or spin–orbit coupling. The free electrons' damping isn't calculated, but taken as 0.1 eV. The transitions between bands are smeared by 0.1 eV, and their lifetimes, which would smooth peaks and dips, are left out.", "A reflectance is a flat surface's at normal incidence, and the colour is that of its mirror reflection in daylight. They and ε are means over polarisations. The film is free-standing and has that mean ε, and the sunlight is AM1.5G. The sphere is far smaller than the wavelength, and a value for a range is a mean over photon energy.", "The lowest plasmon is taken as the first energy at which ε₁ rises through zero with an ε₂ under 2, or under 5 if that zero is sharp. The strongest peak of energy loss can lie far higher. Over 8 eV ε₁ often grazes zero, so the plasmon can be many eV wide, and another zero could have counted. Its energy hasn't been tested against measurement."], "caution": "The crystal's structure or ground state is in some doubt; see the notes after the results.", "structure": {"cell": {"a": 4.654, "c": 5.75}, "sites": [["Sc", "1a", 0, 0, 0], ["Mg", "1d", 0.5, 0.5, 0.5], ["Pt", "4i", 0, 0.5, 0.2541], ["Ga", "1b", 0, 0, 0.5], ["Ga", "1c", 0.5, 0.5, 0]], "relaxed_in": "r²SCAN", "starting_structure": "a calculated one from the Open Quantum Materials Database"}, "values": {"unscreened_plasma_energy_of_free_electrons_eV": 6.14, "least_unscreened_plasma_energy_over_polarisations_eV": 2.26, "polarisation_of_plasmon_and_onset": "across c", "lowest_plasmon_eV": 13.52, "interband_onset_eV": null, "reflectance_percent": {"450 nm": 49, "550 nm": 57, "633 nm": 60, "650 nm": 61}, "permittivity_at_633_nm": {"ε1": -5.3, "ε2": 16}, "interband_ε2": {"0.5 eV": 28, "0.75 eV": 22, "1 eV": 27, "1.25 eV": 28, "1.5 eV": 23, "2 eV": 16, "3 eV": 12, "5 eV": 8.4}, "plasmonic_quality_−ε1/ε2_at_633_nm": 0.32, "colour_CIELAB": {"L*": 80, "a*": 1, "b*": 8, "C*": 8}, "sunlight_absorbed_by_an_opaque_piece_percent": 37, "daylight_through_a_10_nm_film_percent": 31, "width_of_hyperbolic_range_eV": 0.0, "absorption_of_a_small_sphere_in_water_um2_per_um3": {"400 to 700 nm": 20, "700 to 1350 nm": 4.2}, "mean_interband_ε2_from_800_to_2500_nm": 25}, "ground_state": {"method": "r²SCAN", "program": "dft", "energy_above_hull_meV_per_atom": 74, "magnetic_order": "none"}, "notes_on_the_results": {"notes": ["The free electrons' plasma energy is 6.14 eV (7.4 across c and 2.3 along c). The plasmon is given for light polarised across c, where the crystal conducts best. That polarisation's ε₁ first rises through zero at 3.11 eV, but with an ε₂ of 8.8 that is too damped to count as a plasmon. The lowest zero that is sharp, or has little loss, is the plasmon at 13.52 eV.", "Up to 8 eV, the mean ε₂ of the transitions between bands has a local peak of 31 at 1.1 eV. For light polarised across c, the ε₂ of the transitions between bands is already over 1 at 0.3 eV, the lowest energy that is looked at, so no onset is given. A clear window, in which it stays under 1 just above the plasmon, is looked for only where the plasmon lies under 5 eV.", "At 633 nm, by axis, ε is −11 + 16i across c and 5.7 + 18i along c. Depending on the polarisation, it reflects 66% across c and 48% along c, a contrast of 18 points.", "The absorption of a small sphere of it in water has no strong, clear peak between 0.5 and 5 eV, but rises to 49 μm² per μm³ by 5 eV. The sphere's plasmon needs ε₁ near −3.5 and a small ε₂.", "From 0.3 eV, the lowest energy that is looked at, to 3.11 eV, ε₁ is negative for one polarisation and positive for another, and that is the widest of several such stretches. But to count as hyperbolic it has to be larger in size than ε₂ in both, and no such range is 0.05 eV wide. Within that stretch it comes nearest at 0.54 eV, where ε is −163 + 55i across c and 24 + 36i along c.", "The remaining notes are on the crystal's structure and ground state.", "Started from a learned potential's guess instead, DFT relaxes the crystal into another form, with space group P4/mmm and 15.40 Å³ per atom, which is 3 meV per atom lower."]}, "run_times": {"this_property": ["r²SCAN single point with independent-particle optics (8 atoms, 490 k-points, 245-point k-mesh for the optics, 126 bands, k·p interpolation between the k-points): 65 s on 4 vCPUs (AMD EPYC)."]}}